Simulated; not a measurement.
{"formula": "K3TlBi2S6", "space_group": "C2/m", "property": "refractive index and optical absorption", "method": {"name": "r²SCAN+rVV10 by independent particles, moved to HSE06's gap, without excitons, local fields, phonons or spin–orbit coupling", "program": "dft", "known_error": "In our tests on 54 crystals with direct gaps over 1.2 eV, it missed the refractive index measured below the gap by 3% on average, while Abbe numbers were about a quarter too high, and absorption near the edge was often only half the measured."}, "notes": ["If p, d or f levels of Tl and Bi form a band edge, spin–orbit coupling mixes them, which can brighten a weak or forbidden transition, though not one that parity forbids, and can shrink the spread between polarisations.", "The onsets share the error of HSE06's gap. In our tests on 150 semiconductors to which it gave 1 to 4 eV, HSE06 missed the measured gap by 0.3 eV on average, and was up to about 1 eV too narrow in ionic ones."], "caution": "The crystal's structure or ground state is in some doubt; see the notes after the results.", "structure": {"cell": {"a": 7.053, "b": 12.215, "c": 7.692, "beta": 107.82}, "sites": [["K", "2a", 0, 0, 0], ["K", "4g", 0, 0.3311, 0], ["Tl", "2d", 0, 0.5, 0.5], ["Bi", "4h", 0, 0.1663, 0.5], ["S", "4i", 0.2458, 0, 0.7111], ["S", "8j", 0.2325, 0.3376, 0.7103]], "relaxed_in": "r²SCAN+rVV10", "starting_structure": "a calculated one from the Alexandria database"}, "values": {"refractive_index_at_long_wavelengths": 2.67, "electronic_permittivity": 7.12, "refractive_index_at_589_nm": 3.08, "refractive_index_at_589_nm_by_polarisation": {"perpendicular to the ab plane": 2.75, "along a": 3.21, "along b": 3.24}, "birefringence_at_long_wavelengths": 0.237, "birefringence_at_589_nm": 0.488, "abbe_number": null, "onset_of_direct_absorption_at_1_per_μm_eV": 2.17, "onset_above_band_gap_eV": 0.29, "onset_of_direct_absorption_at_10_per_μm_eV": 2.36, "direct_absorption_at_589_nm_per_μm": 0.035, "efficiency_of_an_ideal_solar_cell_0.5_μm_thick_by_direct_absorption_percent": 15.9}, "ground_state": {"method": "r²SCAN+rVV10", "program": "dft", "energy_above_hull_meV_per_atom": 23, "magnetic_order": "none"}, "notes_on_the_results": {"notes": ["Every transition is moved up by 0.50 eV, which makes the least direct gap 2.08 eV, as in HSE06. The band gap in HSE06 is 1.88 eV, and without phonons nothing is absorbed between the two.", "The transition across r²SCAN+rVV10's least direct gap, at Γ, is forbidden or nearly so: its Kane energy 2|p|²/m is under 0.01 eV. The first transition at that point whose mean Kane energy is 1 eV or more lies 1.03 eV higher.", "Some polarisation reaches 1 per μm at 2.15 eV, and at 2.25 eV all of them do, a spread of 0.10 eV. The first polarisation lies along b and the last perpendicular to the ab plane, 90° apart.", "Up to 9 eV, the mean ε₂, smoothed by 0.1 eV, has 5 peaks, of which the lowest in energy and the most prominent are 2.2 at 2.4 eV, 14 at 4.3 eV, 9.5 at 5.8 eV and 5.9 at 7.6 eV.", "Light of 589 nm lies above the direct gap, so the index there is the real part of a complex one, which we haven't tested and which can change fast with the wavelength. The mean index doesn't rise from 656 nm to 486, where it is 2.93 and 2.83, so it has no Abbe number.", "Sunlight (AM1.5G) offers 17.6 mA/cm² above the band gap of 1.88 eV, of which a film 500 nm thick on a mirror, with no reflection at its front, absorbs 11.0 by direct transitions. With only the radiative loss of a perfect absorber with that gap, a film's efficiency would be 15.9%.", "Spin–orbit coupling, which is left out, narrows the band gap by 0.06 eV, but hardly changes the least direct one.", "The remaining notes are on the crystal's structure and ground state.", "Spin–orbit coupling narrows the gap in r²SCAN+rVV10 little, if at all. In our tests on such compounds of Pb, Bi or Po, that gap was typically 20 to 30% narrower than HSE06's, which may itself be too wide."]}, "run_times": {"this_property": ["HSE06 single point with band energies (12 atoms, 48 k-points, bands at 6 k-points): 65 s on 16 vCPUs (Intel Xeon).", "r²SCAN+rVV10 single point with independent-particle optics (12 atoms, 63 k-points, 111 bands, k·p interpolation between the k-points): 52 s on 4 vCPUs (AMD EPYC).", "r²SCAN+rVV10 single point with independent-particle optics (12 atoms, 63 k-points, 1 k-point for the optics, 22 empty bands): 25 s on 4 vCPUs (AMD EPYC).", "Together these used 22 vCPU-minutes."]}}